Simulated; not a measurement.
{"material": "amorphous SiO₂/largely crystalline HfO₂ with an oxide layer of 50% Tm and 50% Zr", "family": "dipole layers between amorphous silica and largely crystalline hafnia", "design": {"dopant": "Tm", "codopant": "Zr", "share": 50}, "added_cations_1e14_per_cm2": {"Tm": 3.63, "Zr": 3.63}, "method": "Learned potentials made this structure. NEP89 quenched the two films, and PET-MAD relaxed them, and then, with every mass set to 25 u, melted the middle of the stack at 5000 K, held it at 3200 K for 4.5 ps, cooled it to 1400 K in 9 ps and then to 100 K, and relaxed it. r²SCAN in our DFT code at 500 eV (PAW, Γ point, dipole correction) then relaxed it for up to 12 steps, towards 0.12 eV/Å. Atoms tagged 0 stayed where the potentials put them, and those tagged 2 moved as one body. The undoped stacks' and crystalline oxides' values were calculated beforehand in our DFT code, with the same PAW files. A threshold shift is the vacuum step of a blank, which is the same stack with a layer of HfO₂, less this stack's. The learned potential is poor for open 4f shells, so it melted Lu in place of Tm, and only the DFT relaxation tells the two apart. There Tm is trivalent, with its 4f electrons held in the core, so their levels are left out of the gap.", "check_against_measurements": "This method missed its check: for six elements, differences between mean shifts were 0.32 V off, where 0.25 was allowed and predicting no change gives 0.44. That supports a large change's direction, and not its size. The other quantities are unchecked. No measured shift was compared for Tm. No measured shift was compared for Zr.", "limits": "There is no silicon channel, gate metal or fixed charge, and the layer was put at the interface by hand. The potentials have no explicit long-range electrostatics. PET-MAD's energies favour large dipoles more than r²SCAN's do, so it probably exaggerates differences between layers. The slab's free faces can set its gap. The melt's height is fixed by an assumed volume for each oxide, which the added thickness mostly repeats.", "note": "This is one small glass. Its step scatters from glass to glass by 0.6 to 1.2 V, depending on the layer, so only the mean of many is a prediction. A state's shares are as our DFT code divides it among the atoms, and another division would give other shares.", "caution": "Some of these results are doubtful; see the notes after them.", "zero_of_the_shifts": "The blank only adds HfO₂ to HfO₂, which should shift nothing, yet its vacuum step lies 0.26 ± 0.05 V from that of the stack with no layer, for an unknown cause. So the zero of these shifts is unsure by about that much, and those from the blank were mostly more negative than the measured ones. This layer's mean shift is negative from the blank and positive from the stack with no layer, so the calculation doesn't show which way it moves a threshold.", "threshold_shift_of_all_cells_V": {"mean": -0.135, "standard_error": 0.071, "cells": 128, "mean_from_the_stack_with_no_layer": 0.13}, "r2SCAN": {"vacuum_step_hafnia_less_silica_eV": -2.222, "slab_gap_eV": 3.572, "highest_filled_state_shares": {"Si": 0.04, "O": 0.94, "Hf": 0.0, "Zr": 0.0, "Tm": 0.01}, "lowest_empty_state_shares": {"Si": 0.0, "O": 0.39, "Hf": 0.61, "Zr": 0.0, "Tm": 0.0}, "threshold_shift_V": 0.305, "largest_force_left_eV_per_angstrom": 0.248, "dopants": {"Tm": {"effective_coordination_number": 5.41, "oxygen_bond_angstrom": 2.214, "share_of_its_oxygens_on_Si": 0.41, "share_of_its_oxygens_on_Hf": 0.5}, "Zr": {"effective_coordination_number": 4.92, "oxygen_bond_angstrom": 2.074, "share_of_its_oxygens_on_Si": 0.33, "share_of_its_oxygens_on_Hf": 0.56}}, "Si_O_Si_bridges": 42, "oxygens_on_one_Si": 12, "O_O_bonds": 0}, "structure_from_the_learned_potentials": {"cell_angstrom": [10.5, 10.5, 29.0], "elements": "Si Si O O Si O Si O O O O O Si O O O Si O O O O Si O O Si O O O O O Si O O O O O O Si O O Si O O O Si O O O O O O Si O Si O O O Si O Si Si O Si Si Si Si Si O Si O Si O O O O Hf O Hf O O Hf O O Hf Hf Hf O Hf Hf O Hf O O O O O O O O Hf Hf O O O Hf Hf O Hf O O O O O Hf O O Hf Hf O O O Hf O O O O O Hf O O O Hf Hf O O O O Hf Hf Hf O O O O Zr O O O Zr O O O Zr O Tm O Zr Tm O Tm O Tm O O O O", "tags": "1110110010101001010011110011100110001110111001110010000001111010000001102221222211111211211112222121222122122211211222111121112111222122112121211111111111111111111111", "positions_angstrom": [[1.887, 7.931, 13.978], [1.125, 0.354, 15.06], [1.202, 10.264, 9.359], [8.092, 8.083, 7.711], [0.27, 2.961, 9.003], [1.215, 5.861, 18.381], [3.524, 4.917, 7.737], [3.116, 3.634, 6.792], [0.348, 10.426, 11.87], [4.098, 6.416, 5.245], [1.217, 4.569, 12.38], [0.769, 2.7, 5.816], [0.05, 0.323, 10.304], [2.774, 8.664, 6.215], [2.64, 6.227, 7.378], [7.618, 1.774, 9.684], [5.498, 5.743, 5.877], [0.721, 4.379, 9.64], [1.29, 6.825, 5.289], [4.812, 10.078, 5.809], [3.128, 9.007, 10.452], [0.755, 5.268, 10.995], [10.292, 0.856, 14.234], [4.466, 6.824, 11.13], [6.309, 0.128, 6.003], [5.06, 5.32, 7.384], [2.902, 8.066, 12.754], [1.746, 6.599, 10.802], [3.53, 4.145, 9.242], [6.863, 2.955, 7.446], [2.055, 2.389, 6.772], [5.113, 2.046, 9.003], [9.07, 10.221, 10.056], [10.346, 6.828, 7.63], [1.585, 2.335, 8.33], [8.13, 5.674, 8.724], [8.729, 9.4, 13.159], [7.867, 0.585, 10.73], [6.566, 10.302, 11.146], [6.619, 6.899, 5.821], [9.625, 0.238, 12.916], [8.51, 1.213, 12.178], [9.594, 5.468, 11.188], [3.594, 10.123, 8.244], [2.75, 7.057, 5.984], [7.404, 4.097, 11.039], [9.367, 7.589, 10.009], [5.927, 8.095, 13.039], [6.418, 1.572, 5.244], [9.166, 7.465, 5.389], [2.295, 1.434, 14.961], [3.431, 10.082, 6.638], [10.021, 4.987, 5.879], [7.791, 7.989, 6.104], [2.642, 0.963, 6.274], [6.151, 4.342, 5.27], [6.517, 0.387, 7.588], [3.029, 7.585, 11.214], [10.388, 1.941, 10.185], [2.817, 10.367, 9.627], [4.053, 2.724, 9.99], [9.66, 3.036, 7.799], [8.058, 5.436, 10.412], [9.029, 7.041, 8.55], [10.364, 6.546, 6.019], [6.956, 3.012, 5.813], [6.589, 1.735, 8.474], [8.534, 3.008, 5.417], [9.867, 3.431, 6.224], [0.678, 0.166, 16.576], [5.762, 6.775, 12.151], [7.341, 9.453, 5.551], [5.764, 7.416, 23.75], [8.156, 9.165, 21.743], [2.956, 0.416, 23.697], [5.199, 0.366, 18.211], [5.435, 2.166, 21.939], [9.573, 0.412, 22.228], [5.764, 0.416, 23.75], [2.907, 9.167, 21.74], [8.277, 5.573, 15.311], [8.972, 9.365, 17.946], [1.576, 0.647, 19.606], [2.742, 2.271, 19.648], [0.228, 3.959, 18.431], [6.908, 9.165, 23.327], [9.186, 5.281, 17.973], [8.047, 2.127, 19.536], [4.322, 7.416, 22.223], [3.76, 9.574, 17.92], [2.778, 9.278, 19.571], [7.132, 10.309, 15.434], [2.549, 6.824, 15.01], [5.435, 5.665, 21.938], [2.906, 2.167, 21.741], [0.514, 0.413, 23.753], [2.906, 5.669, 21.741], [4.191, 2.232, 18.251], [8.204, 3.917, 23.702], [8.002, 5.446, 19.608], [1.66, 5.663, 23.328], [5.764, 3.917, 23.752], [0.185, 9.164, 21.94], [8.855, 7.391, 19.855], [6.909, 5.665, 23.328], [1.659, 2.164, 23.328], [7.361, 3.777, 14.754], [6.909, 2.165, 23.328], [0.514, 3.914, 23.756], [2.955, 3.916, 23.696], [3.62, 7.434, 20.028], [3.933, 5.343, 17.809], [8.156, 2.167, 21.744], [5.492, 3.991, 18.369], [1.569, 3.903, 19.963], [2.956, 7.416, 23.699], [9.572, 7.414, 22.228], [4.323, 3.917, 22.224], [6.745, 0.524, 19.682], [2.848, 4.218, 15.142], [6.854, 3.718, 19.905], [2.868, 5.618, 19.511], [0.184, 5.664, 21.941], [0.978, 8.803, 18.824], [1.807, 2.813, 17.657], [0.561, 7.114, 13.482], [0.184, 2.164, 21.943], [7.859, 9.318, 19.629], [4.155, 4.011, 20.059], [4.092, 0.432, 20.087], [0.516, 7.414, 23.753], [1.661, 9.162, 23.327], [9.572, 3.913, 22.229], [6.428, 9.013, 18.152], [8.205, 7.416, 23.703], [8.205, 0.414, 23.701], [9.667, 2.118, 18.232], [0.044, 0.204, 18.379], [4.324, 0.417, 22.225], [3.289, 2.555, 16.255], [5.434, 9.167, 21.937], [9.254, 0.325, 20.1], [8.156, 5.668, 21.743], [10.221, 4.818, 15.417], [1.256, 5.159, 14.3], [9.393, 3.878, 20.093], [8.381, 6.256, 13.599], [4.712, 3.146, 11.408], [6.242, 3.58, 12.591], [8.99, 7.398, 16.206], [6.517, 5.714, 18.388], [7.154, 6.623, 11.195], [7.356, 8.546, 16.4], [3.112, 1.349, 10.286], [4.45, 5.762, 15.723], [6.411, 6.832, 15.789], [6.55, 2.048, 15.607], [6.554, 10.069, 13.218], [1.565, 9.38, 14.552], [10.178, 7.321, 17.984], [6.042, 1.768, 13.629], [9.215, 7.526, 12.18], [5.165, 3.688, 16.226], [5.536, 5.422, 13.101], [4.851, 1.083, 16.21], [6.869, 2.268, 17.739]]}, "structure_after_r2SCAN": {"cell_angstrom": [10.5, 10.5, 29.0], "elements": "Si Si O O Si O Si O O O O O Si O O O Si O O O O Si O O Si O O O O O Si O O O O O O Si O O Si O O O Si O O O O O O Si O Si O O O Si O Si Si O Si Si Si Si Si O Si O Si O O O O Hf O Hf O O Hf O O Hf Hf Hf O Hf Hf O Hf O O O O O O O O Hf Hf O O O Hf Hf O Hf O O O O O Hf O O Hf Hf O O O Hf O O O O O Hf O O O Hf Hf O O O O Hf Hf Hf O O O O Zr O O O Zr O O O Zr O Tm O Zr Tm O Tm O Tm O O O O", "tags": "1110110010101001010011110011100110001110111001110010000001111010000001102221222211111211211112222121222122122211211222111121112111222122112121211111111111111111111111", "positions_angstrom": [[1.698, 7.921, 13.863], [0.841, 0.316, 14.877], [1.187, 10.249, 9.32], [8.092, 8.083, 7.711], [0.26, 2.934, 9.0], [0.554, 5.871, 18.075], [3.524, 4.917, 7.737], [3.116, 3.634, 6.792], [0.177, 10.333, 11.811], [4.098, 6.416, 5.245], [0.991, 4.602, 12.385], [0.769, 2.7, 5.816], [0.007, 0.282, 10.239], [2.774, 8.664, 6.215], [2.64, 6.227, 7.378], [7.65, 1.759, 9.638], [5.498, 5.743, 5.877], [0.711, 4.351, 9.625], [1.29, 6.825, 5.289], [4.812, 10.078, 5.809], [3.041, 9.02, 10.511], [0.653, 5.263, 10.951], [9.954, 0.785, 14.142], [4.4, 6.833, 11.003], [6.309, 0.128, 6.003], [5.06, 5.32, 7.384], [2.869, 7.879, 12.765], [1.677, 6.568, 10.746], [3.506, 4.152, 9.224], [6.863, 2.955, 7.446], [2.055, 2.389, 6.772], [5.131, 2.064, 9.049], [9.062, 10.186, 9.852], [10.346, 6.828, 7.63], [1.585, 2.335, 8.33], [8.13, 5.674, 8.724], [8.514, 9.284, 13.083], [7.811, 0.449, 10.527], [6.498, 10.137, 10.833], [6.619, 6.899, 5.821], [9.412, 0.103, 12.809], [8.292, 1.035, 12.046], [9.481, 5.397, 11.075], [3.594, 10.123, 8.244], [2.75, 7.057, 5.984], [7.278, 4.004, 10.93], [9.355, 7.597, 10.014], [5.908, 8.041, 12.944], [6.418, 1.572, 5.244], [9.166, 7.465, 5.389], [1.939, 1.437, 14.64], [3.431, 10.082, 6.638], [10.021, 4.987, 5.879], [7.791, 7.989, 6.104], [2.642, 0.963, 6.274], [6.151, 4.342, 5.27], [6.517, 0.387, 7.588], [2.944, 7.546, 11.172], [10.383, 1.907, 10.184], [2.792, 10.355, 9.613], [3.996, 2.726, 9.962], [9.66, 3.036, 7.799], [7.972, 5.327, 10.342], [9.029, 7.041, 8.55], [10.364, 6.546, 6.019], [6.956, 3.012, 5.813], [6.589, 1.735, 8.474], [8.534, 3.008, 5.417], [9.867, 3.431, 6.224], [0.422, 0.107, 16.397], [5.651, 6.732, 12.053], [7.341, 9.453, 5.551], [5.029, 7.378, 23.401], [7.421, 9.126, 21.394], [2.221, 0.377, 23.348], [4.534, 0.241, 17.875], [4.7, 2.127, 21.59], [8.838, 0.374, 21.879], [5.028, 0.378, 23.401], [2.171, 9.128, 21.391], [7.924, 5.422, 15.321], [8.36, 9.349, 17.595], [0.916, 0.624, 19.298], [2.066, 2.254, 19.271], [-0.396, 3.948, 17.847], [6.172, 9.126, 22.978], [8.416, 5.296, 17.567], [7.441, 2.129, 19.201], [3.587, 7.377, 21.874], [3.104, 9.465, 17.586], [2.115, 9.229, 19.249], [6.737, 10.332, 15.166], [2.106, 6.823, 15.002], [4.7, 5.626, 21.589], [2.171, 2.128, 21.392], [-0.221, 0.374, 23.404], [2.171, 5.63, 21.392], [3.595, 2.161, 17.933], [7.469, 3.878, 23.353], [7.306, 5.413, 19.28], [0.924, 5.624, 22.979], [5.028, 3.878, 23.403], [-0.551, 9.126, 21.591], [8.183, 7.364, 19.547], [6.174, 5.626, 22.979], [0.924, 2.125, 22.979], [7.009, 3.689, 14.632], [6.173, 2.126, 22.979], [-0.221, 3.875, 23.407], [2.219, 3.877, 23.347], [2.956, 7.384, 19.698], [3.275, 5.198, 17.483], [7.42, 2.128, 21.395], [4.862, 3.906, 18.103], [0.89, 3.861, 19.506], [2.22, 7.378, 23.35], [8.836, 7.375, 21.879], [3.588, 3.878, 21.875], [6.093, 0.494, 19.298], [2.311, 4.276, 14.9], [6.181, 3.682, 19.638], [2.2, 5.557, 19.153], [-0.552, 5.625, 21.592], [0.302, 8.794, 18.582], [1.234, 2.76, 17.271], [0.371, 7.203, 13.273], [-0.552, 2.125, 21.594], [7.206, 9.308, 19.262], [3.467, 3.942, 19.744], [3.424, 0.357, 19.743], [-0.22, 7.375, 23.404], [0.925, 9.124, 22.978], [8.836, 3.875, 21.88], [5.841, 8.966, 17.734], [7.47, 7.377, 23.354], [7.47, 0.376, 23.352], [9.07, 2.082, 17.863], [-0.561, 0.198, 18.043], [3.588, 0.378, 21.876], [2.781, 2.602, 15.948], [4.699, 9.128, 21.588], [8.587, 0.303, 19.752], [7.42, 5.629, 21.394], [9.93, 4.553, 15.725], [0.657, 5.256, 14.241], [8.701, 3.874, 19.697], [8.749, 5.793, 13.635], [4.538, 3.196, 11.406], [6.116, 3.566, 12.505], [8.589, 7.424, 15.862], [5.778, 5.686, 18.124], [7.081, 6.509, 11.177], [6.911, 8.501, 16.032], [3.095, 1.33, 10.268], [4.011, 5.692, 15.464], [6.111, 6.667, 15.534], [6.094, 1.95, 15.394], [6.364, 10.098, 12.925], [1.39, 9.403, 14.33], [9.556, 7.318, 17.746], [5.8, 1.713, 13.383], [8.994, 7.402, 12.14], [4.665, 3.638, 15.902], [5.401, 5.418, 13.015], [4.372, 1.015, 15.94], [6.35, 2.351, 17.459]]}, "notes_on_the_results": {"known_limit": "Where our DFT code holds a lanthanide's 4f shell in the core, it uses pslibrary's PAW files with an added f projector. That projector was set by agreement with VASP, so a repeat in VASP isn't wholly independent. "}, "run_times": ["melt and quench of 2 cells with the learned potential PET-MAD, 64 runs (166 atoms): 2,627 to 6,850 s each on 4 vCPUs (AMD EPYC, Intel Xeon).", "r²SCAN relaxation in our DFT code, 128 runs (166 atoms): 137 to 1,995 s each on 16 vCPUs (AMD EPYC, Intel Xeon).", "HSE06 single point in our DFT code, 4 runs (166 atoms): 693 to 1,357 s each on 16 vCPUs (AMD EPYC, Intel Xeon)."]}